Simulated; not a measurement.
{"formula": "Ba2Ga7Sn", "space_group": "P-4m2", "property": "relaxed structure and formation energy", "method": {"name": "r²SCAN", "program": "dft", "known_error": "On alloys and other crystals with few anions or none in our tests, it missed measured formation enthalpies by 0.05 eV per atom and volumes by 1.5% on average. Its competing phases and elements may have used any of our builds. Put on one zero, their energies agreed within 0.13 meV per atom in nine of ten, but about one magnetic run in fifty ended in another state."}, "notes": ["A learned potential took the relaxation's first steps, and DFT finished it. No distortion of lower symmetry was looked for, except any that an order of spins or orbitals brings, so the crystal may be unstable against one.", "The values with spin–orbit coupling rest on a further run, with no atom moved. All the others leave it out.", "The hull is built from a list of measured and predicted phases of these elements, in the same method. Most of those were relaxed by a learned potential and then loosely by DFT, which in a few left the potential's cell as it was.", "The states at the Fermi level are averaged over about 0.1 eV.", "A label such as Ga1 counts that element's sites, in the structure's order.", "The formation energy is relative to bcc Ba, α-Ga and grey Sn.", "Our list of phases has no other structure of this formula, so none was compared.", "r²SCAN puts grey tin, the reference for Sn, about 0.1 eV per atom too far below white tin, the metal (against the real difference in Mehl et al., arXiv:2010.07168). So a metal's formation energy can be about 0.1 eV too high for each Sn atom, as our fit to measured intermetallics also finds, with a wide scatter. That changes its energy above the hull only where elemental Sn is a competing phase."], "structure": {"cell": {"a": 4.683, "c": 10.743}, "sites": [["Ba", "2g", 0, 0.5, 0.2402], ["Ga", "1a", 0, 0, 0], ["Ga", "1b", 0.5, 0.5, 0], ["Ga", "1c", 0.5, 0.5, 0.5], ["Ga", "2g", 0, 0.5, 0.6385], ["Ga", "2g", 0, 0.5, 0.8787], ["Sn", "1d", 0, 0, 0.5]], "relaxed_in": "r²SCAN", "before_relaxation": {"source": "a calculated one from the Alexandria database", "space_group": "P-4m2", "cell": {"a": 4.713, "c": 10.961}, "sites": [["Ba", "2g", 0, 0.5, 0.2409], ["Ga", "1a", 0, 0, 0], ["Ga", "1b", 0.5, 0.5, 0], ["Ga", "1c", 0.5, 0.5, 0.5], ["Ga", "2g", 0, 0.5, 0.6397], ["Ga", "2g", 0, 0.5, 0.8786], ["Sn", "1d", 0, 0, 0.5]]}}, "values": {"formation_energy_eV_per_atom": -0.479, "energy_above_hull_meV_per_atom": 18, "cohesive_energy_eV_per_atom": 3.2, "band_gap_eV": 0.0, "states_at_fermi_level_per_eV_per_atom": 0.26, "unenhanced_sommerfeld_coefficient_mJ_per_K2_per_mol_of_atoms": 0.61, "density_g_per_cm3": 6.21, "volume_Å3_per_atom": 23.56, "magnetic_order": "none", "formation_energy_with_spin_orbit_eV_per_atom": -0.479, "band_gap_with_spin_orbit_eV": 0.0, "states_at_fermi_level_with_spin_orbit_per_eV_per_atom": 0.26, "dimensions_of_bonding": 3, "is_polar": false, "nearest_neighbours_Å": {"Ga–Ga": 2.58, "Ga–Sn": 2.77, "Ba–Ga": 3.48}, "neighbours": {"Ba": "14 Ga at 3.48 to 3.64 Å and 2 Sn at 3.64 Å", "Ga1 and Ga2": "4 Ga at 2.68 Å and 4 Ba at 3.48 Å [4 more Ga at 3.31 Å]", "Ga3": "4 Ga at 2.77 Å, 4 Sn at 3.31 Å and 4 Ba at 3.64 Å [distorted cuboctahedron]", "Ga4": "3 Ga (1 at 2.58 and 2 at 2.77 Å), 2 Sn at 2.77 Å and 4 Ba at 3.56 Å", "Ga5": "5 Ga (1 at 2.58 and 4 at 2.68 Å) and 4 Ba at 3.55 Å", "Sn": "8 Ga (4 at 2.77 and 4 at 3.31 Å) and 4 Ba at 3.64 Å [distorted cuboctahedron]"}, "lowest_mixture_of_other_formulas": [{"formula": "BaGa4", "space_group": "I4/mmm", "share_of_atoms": 0.875, "formation_energy_eV_per_atom": -0.509, "structure_is_from": "the Materials Project"}, {"formula": "BaSn2", "space_group": "P-3m1", "share_of_atoms": 0.075, "formation_energy_eV_per_atom": -0.696, "structure_is_from": "the Materials Project"}, {"formula": "Sn", "share_of_atoms": 0.05}], "energy_above_that_mixture_meV_per_atom": 18}, "notes_on_the_results": {"notes": ["The relaxed crystal is itself among the listed phases, one from Alexandria.", "No moments survive from a start with parallel spins."]}, "run_times": {"relaxation_and_ground_state": ["The learned potential PET-MAD, first guess at the structure, which DFT may not use (10 atoms): 14 s on 4 vCPUs (AMD EPYC).", "r²SCAN single point, 4 runs (10 atoms): from 14 s (75 k-points, spin-polarised) to 35 s (384 k-points) on 4 vCPUs (Intel Xeon), summing to 98 s.", "r²SCAN relaxation (10 atoms, 192 k-points, 5 steps): 12 s on 16 vCPUs (Intel Xeon).", "r²SCAN single point with band energies (10 atoms, 196 k-points, bands at 111 k-points): 20 s on 16 vCPUs (Intel Xeon).", "r²SCAN single point with density of states (10 atoms, 72 k-points, 576-point k-mesh for the density of states): 43 s on 4 vCPUs (Intel Xeon).", "r²SCAN+SOC single point with density of states (10 atoms, 72 k-points, 576-point k-mesh for the density of states): 38 s on 16 vCPUs (Intel Xeon).", "Together these used 29 vCPU-minutes."]}}